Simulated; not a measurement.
{"formula": "NdMnSi", "space_group": "P4/nmm", "property": "plasma frequency and Fermi velocity", "method": {"name": "r²SCAN", "program": "Our DFT code and BoltzTraP2 26.3.1", "known_error": "In our tests on 28 metals, its plasma frequencies missed the measured ones by 13% in the median and were mostly too high, most of all in the magnets Fe and FeSn, at 1.7 and 2.6 times the measured."}, "notes": ["BoltzTraP2 interpolated the bands from 390 irreducible k-points. The sums over the Fermi surface are at 300 K, without spin–orbit coupling. The plasma frequency is Drude's, unscreened. All electrons are taken to have one mean free path λ, which isn't calculated. Correlations that make electrons heavier are left out.", "These are the figures of the magnetic order that is given, and can change much with that order.", "The remaining notes are on the crystal's structure and ground state.", "Nd is calculated as trivalent, with its 4f electrons held in the core, so their moment and levels are left out. Its PAW file is pslibrary's, regenerated with an added f projector that was set by agreement with VASP.", "r²SCAN can give a metal moments that are too large, or that the real one lacks, and can choose the wrong order.", "r²SCAN's large moments on Mn made several metals' volumes over 5% too large in our tests."], "caution": "Some of these results are doubtful; see the notes after them.", "structure": {"origin_choice": 2, "cell": {"a": 4.127, "c": 7.396}, "sites": [["Nd", "2c", 0.25, 0.25, 0.3471], ["Mn", "2a", 0.75, 0.25, 0], ["Si", "2c", 0.25, 0.25, 0.7913]], "relaxed_in": "r²SCAN", "starting_structure": "a calculated one from the Materials Project"}, "values": {"plasma_frequency_eV": 0.52, "rms_fermi_velocity_1e5_m_per_s": 1.34, "resistivity_times_mean_free_path_1e-16_ohm_m2": 269, "lowest_plasma_frequency_eV": 0.51, "highest_plasma_frequency_eV": 0.53, "resistivity_times_mean_free_path_along_best_axis_1e-16_ohm_m2": 269, "resistivity_times_mean_free_path_along_worst_axis_1e-16_ohm_m2": 270}, "ground_state": {"method": "r²SCAN", "program": "our DFT code", "energy_above_hull_meV_per_atom": 0, "magnetic_order_without_4f_moments": "antiferromagnetic"}, "notes_on_the_results": {"notes": ["The plasma frequency is 0.51 eV in the ab plane and 0.53 along c, with a root mean square of 0.52. On their own k-mesh, these sums have 0.12 states per eV and atom at the Fermi level.", "The resistivity times λ is 269 × 10⁻¹⁶ Ω m² in the ab plane and 270 along c, with a harmonic mean of 269.", "In this method it has few carriers, whose number rests on a slight overlap of the bands, so these figures are only rough.", "The remaining notes are on the crystal's structure and ground state.", "The search for the ground state also went on from the structure and moments of another calculation of this crystal, which had ended lower than its usual starts, and whose times aren't counted here. That calculation began from its own structure, in space group P4/nmm, which may have been a measured one."]}, "run_times": {"this_property": ["Our DFT code, r²SCAN single point with band energies, 5 runs (6 atoms, 720 k-points, spin-polarised): from 18 s (bands at 72 k-points) to 2.6 min (bands at 320 k-points) on 16 vCPUs (Intel Xeon), summing to 4.4 min.", "BoltzTraP2, band interpolation and Boltzmann transport, 3 runs (6 atoms, 8 bands): from 4 s (72 irreducible k-points) to 6 s (390 irreducible k-points) on 4 vCPUs, summing to 15 s.", "Together these used 71 vCPU-minutes."]}}